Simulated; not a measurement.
{"formula": "Ba2FeUO6", "space_group": "Fm-3m", "property": "phonon spectrum", "method": {"name": "harmonic phonons by finite displacements in r²SCAN+U", "program": "The DFT code for the forces and phonopy 4.13 for the interpolation, with our own scripts for the force constants and sums", "known_error": "In our tests of r²SCAN on magnetic insulators, mostly with a U, the highest optical frequency at Γ, without any longitudinal shift, was typically 1% from the measured one and at worst 35% (17 crystals), and the entropy, which lacks the spins' part, up to 22% too low (4)."}, "notes": ["The force constants are from frozen waves at 3 distinct wavevectors, on a superlattice that is at least 11 Å across.", "The sums over the modes are given whether or not the crystal survives to each temperature, and leave out anharmonicity, thermal expansion and the spins' part.", "An instability between the calculated wavevectors could be missed, as could a weak one to a uniform strain.", "The Debye temperature is that of a Debye spectrum with the same mean frequency, and can lie far from the usual one, which rests on the sound waves.", "The dispersion's lines are in the reciprocal axes of the conventional cell, and run from Γ up to the wave that doubles the primitive cell. A point with * is interpolated, which is least sure for the lowest branches, and can make a real mode imaginary. At ζ = 0 the longitudinal modes have their shift for that direction.", "The vibrations are calculated without spin–orbit coupling, which can shift them with such heavy atoms.", "The remaining notes are on the crystal's structure and ground state.", "The ground state's moments on uranium are the spins alone, without the orbital moments that spin–orbit coupling brings. The real moments on uranium, and their order, may be quite different, or they may vanish.", "In our tests on oxides, the gap in r²SCAN with a U missed measured ones by 0.5 eV on average, and was about as often too wide as too narrow.", "With spin–orbit coupling a gap in r²SCAN+U is usually too narrow, so it needn't be nearer the real one than the gap without.", "r²SCAN+U can choose the wrong magnetic order, or give one to a crystal that really has none."], "structure": {"cell": {"a": 8.382}, "sites": [["Ba", "8c", 0.25, 0.25, 0.25], ["Fe", "4a", 0, 0, 0], ["U", "4b", 0.5, 0.5, 0.5], ["O", "24e", 0.2438, 0, 0]], "relaxed_in": "r²SCAN+U (U = 2.5 eV on Fe and 1 eV on uranium)", "starting_structure": "a measured one from the Crystallography Open Database"}, "values": {"has_imaginary_modes": false, "highest_frequency_cm-1": 740, "optical_frequencies_at_gamma_cm-1": [58, 58, 58, 104, 104, 104, 110, 110, 110, 239, 239, 239, 245, 245, 245, 254, 254, 254, 355, 355, 355, 379, 379, 498, 498, 498, 740], "frequencies_at_zone_boundary_cm-1": {"L": [72, 72, 89, 89, 89, 96, 128, 128, 154, 154, 157, 167, 189, 221, 221, 231, 238, 238, 296, 296, 320, 320, 368, 404, 448, 448, 456, 456, 693, 714], "X": [80, 80, 82, 84, 84, 99, 119, 119, 128, 131, 209, 212, 212, 254, 254, 256, 256, 264, 272, 272, 294, 294, 352, 386, 398, 494, 494, 504, 643, 706]}, "dispersion_cm-1": {"(ζ, 0, 0)": {"ζ = 0": [0, 0, 0, 58, 58, 58, 104, 104, 104, 110, 110, 128, 239, 239, 239, 245, 245, 249, 254, 254, 355, 355, 355, 368, 379, 379, 498, 498, 643, 740], "ζ = 1/2*": [58, 58, 81, 93, 93, 93, 95, 114, 114, 144, 146, 146, 218, 246, 246, 250, 250, 252, 258, 258, 338, 338, 350, 377, 383, 446, 497, 497, 645, 730], "ζ = 1": [80, 80, 82, 84, 84, 99, 119, 119, 128, 131, 209, 212, 212, 254, 254, 256, 256, 264, 272, 272, 294, 294, 352, 386, 398, 494, 494, 504, 643, 706]}, "(ζ, ζ, 0)": {"ζ = 0": [0, 0, 0, 58, 58, 58, 104, 104, 104, 110, 110, 128, 239, 239, 239, 245, 245, 249, 254, 254, 355, 355, 355, 368, 379, 379, 498, 498, 643, 740], "ζ = 1/2*": [66, 73, 83, 94, 94, 104, 118, 129, 148, 151, 152, 157, 208, 222, 228, 251, 253, 254, 261, 283, 323, 333, 369, 373, 433, 446, 456, 498, 674, 717], "ζ = 1": [80, 80, 82, 84, 84, 99, 119, 119, 128, 131, 209, 212, 212, 254, 254, 256, 256, 264, 272, 272, 294, 294, 352, 386, 398, 494, 494, 504, 643, 706]}, "(ζ, ζ, ζ)": {"ζ = 0": [0, 0, 0, 58, 58, 58, 104, 104, 104, 110, 110, 128, 239, 239, 239, 245, 245, 249, 254, 254, 355, 355, 355, 368, 379, 379, 498, 498, 643, 740], "ζ = 1/4*": [49, 49, 86, 98, 98, 98, 110, 112, 112, 121, 121, 126, 224, 233, 233, 244, 245, 245, 261, 261, 345, 345, 359, 389, 405, 405, 486, 486, 662, 733], "ζ = 1/2": [72, 72, 89, 89, 89, 96, 128, 128, 154, 154, 157, 167, 189, 221, 221, 231, 238, 238, 296, 296, 320, 320, 368, 404, 448, 448, 456, 456, 693, 714]}}, "density_of_states": {"bin_width_cm-1": 40, "percent_of_modes": [0, 7, 17, 12, 4, 9, 15, 6, 4, 7, 3, 4, 5, 0, 0, 0, 3, 3, 1]}, "mean_frequency_cm-1": 265, "mean_frequency_by_element_cm-1": {"Ba": 98, "Fe": 239, "U": 160, "O": 342}, "debye_temperature_of_the_mean_frequency_K": 508, "widest_gap_cm-1": 139, "branch_groups": [{"branches": 28, "range_cm-1": [0, 504], "kinetic_energy_percent": {"O": 57, "Ba": 21, "Fe": 11, "U": 11}}, {"branches": 2, "range_cm-1": [643, 740], "kinetic_energy_percent": {"O": 98}}], "zero_point_energy_meV_per_atom": 49.2, "vibrational_free_energy_meV_per_atom": {"50 K": 49, "100 K": 46, "200 K": 33, "298 K": 10, "600 K": -99, "1000 K": -301}, "vibrational_entropy_J_per_K_mol_atoms": {"50 K": 2.3, "100 K": 7.9, "200 K": 18.2, "298 K": 26.1, "600 K": 42.0, "1000 K": 54.4}, "isochoric_heat_capacity_J_per_K_mol_atoms": {"50 K": 5.0, "100 K": 11.3, "200 K": 18.3, "298 K": 21.2, "600 K": 23.8, "1000 K": 24.5}, "isochoric_specific_heat_at_298_K_J_per_g_K": 0.319, "mean_on_site_force_constant_N_per_m": {"Ba": 90, "Fe": 206, "U": 511, "O": 135}, "rms_displacement_along_one_axis_at_298_K_Å": {"Ba": 0.084, "Fe": 0.062, "U": 0.053, "O": 0.098}, "rms_displacement_along_one_axis_at_0_K_Å": {"Ba": 0.037, "Fe": 0.038, "U": 0.024, "O": 0.063}}, "ground_state": {"method": "r²SCAN+U", "program": "dft", "energy_above_hull_meV_per_atom": 0, "magnetic_order": "ferromagnetic"}, "notes_on_the_results": {"notes": ["The LO–TO splitting is from Born charges and ε∞ found by perturbation theory with PBEsol+U, on the crystal as relaxed in PBEsol+U, with a U of 3.5 eV on Fe and 4 eV on uranium, so the longitudinal modes and the highest frequency are less sure than the rest.", "The optical frequencies at Γ are without the shift of the longitudinal modes, which takes none above the highest.", "The zone's boundary is listed only where a wave doubles the cell. The softest mode there has 66% of its kinetic energy on Ba and 27% on U, and moves the atoms mostly across the wavevector. Ba moves furthest.", "The forces are those of its calculated ferromagnetic order at 0 K."]}, "run_times": {"this_property": ["r²SCAN+U single point (10 atoms, 6×6×6 k-mesh, spin-polarised): 20 s on 4 vCPUs (AMD EPYC).", "r²SCAN+U single point, 12 runs (spin-polarised): from 42 s (10 atoms, 6×6×6 k-mesh) to 1.7 min (20 atoms, 108 k-points) on 16 vCPUs (AMD EPYC), summing to 16 min.", "PBEsol+U single point, 5 runs (10 atoms, spin-polarised): from 5 s (4×4×4 k-mesh, light settings) to 14 s (7×7×7 k-mesh) on 4 vCPUs (AMD EPYC), summing to 36 s.", "PBEsol+U search for the lowest filling of the orbitals, 2 runs (10 atoms, 16 k-points, spin-polarised, light settings): 4 to 22 s each on 4 vCPUs (AMD EPYC).", "PBEsol+U relaxation (10 atoms, 4×4×4 k-mesh, spin-polarised, 5 steps): 22 s on 4 vCPUs (AMD EPYC).", "PBEsol+U single point with band energies, 2 runs (10 atoms, 7×7×7 k-mesh, spin-polarised): 15 s (bands at 12 k-points) and 17 s (bands at 35 k-points) on 4 vCPUs (AMD EPYC).", "PBEsol+U DFPT permittivity and Born charges with their ground state (10 atoms, 5×5×5 k-mesh, 6×6×6 k-mesh for the field's response in a reduced basis, 10×10×10 k-mesh for the sum of the electric susceptibility, spin-polarised): 2.4 min on 4 vCPUs (AMD EPYC).", "phonopy, phonon spectrum and thermal properties from given force constants (10 atoms): 3 s on 4 vCPUs (AMD EPYC).", "phonopy, phonon density of states from given force constants (10 atoms): 3 s on 4 vCPUs (AMD EPYC).", "phonopy, phonon dispersion from given force constants (10 atoms): 2 s on 4 vCPUs (AMD EPYC).", "Together these used 4.6 vCPU-hours."]}}